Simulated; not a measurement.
{"formula": "CsAuCl3", "space_group": "I4/mmm", "property": "relaxed structure and ground state", "method": {"name": "r²SCAN0", "program": "dft", "in_general": "The crystal is relaxed with density functional theory in a plane-wave PAW code, using r²SCAN0, a hybrid of r²SCAN with a quarter of exact exchange, with spin. DFT starts from a learned potential's guess (PET-MAD or PET-OMat) where that lies near the starting structure, and from the starting structure too where the guess goes far. A few collinear magnetic orders are tried wherever a moment survives, and the relaxation keeps the starting symmetry unless such an order lowers it. All this is at 0 K, for perfectly ordered crystals, without zero-point energy, spin–orbit coupling, a Hubbard U or long-range dispersion forces. Here r²SCAN relaxes each crystal first and searches its magnetic orders. r²SCAN0 then relaxes it again on a coarser k-mesh, and its energy is corrected to the usual mesh by the change that r²SCAN shows between the two. In HSE06, where we tested it, that leaves an error of about 2 meV per atom in an insulator, and up to 20 in a metal. Where both functionals give a crystal no moments and a gap of over 0.15 eV, and r²SCAN shows that the coarser mesh displaces its structure, that is corrected in the same way."}, "structure": {"cell": {"a": 7.537, "c": 10.961}, "sites": [["Cs", "4d", 0, 0.5, 0.25], ["Au", "2a", 0, 0, 0], ["Au", "2b", 0, 0, 0.5], ["Cl", "4e", 0, 0, 0.209], ["Cl", "8h", 0.2843, 0.2843, 0]], "relaxed_in": "r²SCAN0", "starting_structure": "a measured one from the Crystallography Open Database", "before_relaxation": {"space_group": "I4/mmm", "cell": {"a": 7.49, "c": 10.87}, "sites": [["Cs", "4d", 0, 0.5, 0.25], ["Au", "2a", 0, 0, 0], ["Au", "2b", 0, 0, 0.5], ["Cl", "4e", 0, 0, 0.212], ["Cl", "8h", 0.272, 0.272, 0]]}}, "values": {"volume_Å3_per_atom": 31.13, "density_g_per_cm3": 4.65, "formation_energy_eV_per_atom": -1.264, "band_gap_eV": 2.46, "least_direct_gap_eV": 2.48, "magnetic_order": "none"}, "measured": ["Measured at an unlisted temperature: a = 7.490 Å and c = 10.870 Å (Elliott and Pauling, Journal of the American Chemical Society, 1938; COD 1010201). Cells that old were often given in kX units, and so may be 0.2% too short. The relaxed volume is 2.1% larger. In the measured cell, the relaxed fractional coordinates put every atom within 0.13 Å of its measured place."], "notes_on_the_results": {"notes": ["Relaxed CsAuCl₃: space group I4/mmm, 10 atoms in the primitive cell, 31.13 Å³ per atom, 4.65 g/cm³", "Neighbours: Cs has 12 Cl (4 at 3.80 and 8 at 3.84 Å) [distorted CsCl₁₂ cuboctahedron]. Au1 has 6 Cl (2 at 2.29 and 4 at 3.03 Å, the nearest two 180° apart). Au2 has 6 Cl (4 at 2.30 and 2 at 3.19 Å) [AuCl₄ square]. Cl1 has 2 Au at 2.29 and 3.19 Å (180° apart) and 4 Cs at 3.80 Å. Cl2 has 2 Au at 2.30 and 3.03 Å (180° apart) and 4 Cs at 3.84 Å.", "Formation energy: −1.264 eV per atom, from bcc Cs (space group Im-3m), fcc Au (space group Fm-3m) and Cl₂ molecules.", "Magnetism: no moments.", "r²SCAN had relaxed the crystal to 30.56 Å³ per atom.", "Band gap (r²SCAN0): 2.46 eV, indirect, from a point near k = (0.4, 0, 0) to the zone-boundary point k = (0.5, 0, 0.5). At their nearest, the two edges' k-points lie 0.30 Å⁻¹ apart. The least direct gap is 2.48 eV, at a point near k = (0.47, 0, 0). On this structure r²SCAN's gap is 1.16 eV, from a point near k = (0.41, 0, 0) to a point near k = (0.5, 0, 0), and its least direct gap is 1.18 eV. Here k is in the reciprocal axes of the conventional cell."]}, "run_times": {"this_calculation": ["r²SCAN single point, 4 runs (10 atoms): from 10 s (3×3×3 k-mesh, spin-polarised) to 17 s (128 k-points) on 4 vCPUs (Intel Xeon), summing to 49 s.", "r²SCAN relaxation (10 atoms, 3×3×3 k-mesh, 5 steps): 15 s on 4 vCPUs (Intel Xeon).", "r²SCAN0 relaxation (10 atoms, 3×3×3 k-mesh, 5 steps): 69 s on 16 vCPUs (Intel Xeon).", "r²SCAN single point with band energies, 3 runs (10 atoms, 3×3×3 k-mesh): from 12 s (bands at 35 k-points) to 19 s (bands at 43 k-points) on 4 vCPUs, summing to 43 s.", "r²SCAN0 single point with band energies (10 atoms, 75 k-points, bands at 6 k-points): 1.9 min on 16 vCPUs (Intel Xeon).", "Together these used 56 vCPU-minutes."]}}